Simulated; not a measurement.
{"formula": "Sr6CaHf(BO3)6", "space_group": "R-3", "property": "shifts of the vibrations at Γ with pressure", "method": {"name": "harmonic modes at Γ, from force constants by perturbation theory in r²SCAN, in cells with 2% less and more volume, with the shape and atoms relaxed", "program": "The DFT code, with our own scripts for the modes and their slopes", "known_error": "In our tests on 14 insulators without moments, half of 62 measured slopes, all under 10 cm⁻¹ per GPa, were met within 0.4, and nine in ten within 1.1."}, "notes": ["A Grüneisen parameter is −d ln ν/d ln V, and a slope is that times the frequency over the bulk modulus, both at zero pressure and 0 K.", "In our tests, two codes' Grüneisen parameters differed by up to 0.15 for lines above 170 cm⁻¹, and mostly by up to 0.4 for those from 90 to 150, and none under 90 was compared. For a line near 90 cm⁻¹ that pressure softens fast, they were −5.9 and −4.4.", "Polar modes are taken at their transverse frequencies.", "The values leave out spin–orbit coupling.", "The remaining notes are on the crystal's structure and ground state.", "The gap in r²SCAN is typically 20 to 30% too narrow, by our tests."], "values": {"highest_mode_slope_cm-1_per_GPa": 2.3, "highest_mode_gruneisen_parameter": 0.11, "least_gruneisen_parameter_of_modes_from_50_cm-1": null, "modes": [{"frequency_cm-1": 83, "symmetry": "Au", "allowed_in": "infrared", "gruneisen_parameter": 4.2, "slope_cm-1_per_GPa": 5.1, "kinetic_energy_and_motion": "Sr 80%, O 18%"}, {"frequency_cm-1": 84, "symmetry": "Ag", "allowed_in": "Raman", "gruneisen_parameter": 8.2, "slope_cm-1_per_GPa": 10.1, "kinetic_energy_and_motion": "Sr 73%, O 26%"}, {"frequency_cm-1": 86, "symmetry": "Eu", "allowed_in": "infrared", "gruneisen_parameter": 0.6, "slope_cm-1_per_GPa": 0.8, "kinetic_energy_and_motion": "Sr 79%"}, {"frequency_cm-1": 97, "symmetry": "Eg", "allowed_in": "Raman", "gruneisen_parameter": 1.6, "slope_cm-1_per_GPa": 2.3, "kinetic_energy_and_motion": "Sr 93%"}, {"frequency_cm-1": 98, "symmetry": "Ag", "allowed_in": "Raman", "gruneisen_parameter": -0.9, "slope_cm-1_per_GPa": -1.3, "kinetic_energy_and_motion": "Sr 81%, O 18%"}, {"frequency_cm-1": 108, "symmetry": "Au", "allowed_in": "infrared", "gruneisen_parameter": null, "slope_cm-1_per_GPa": null, "kinetic_energy_and_motion": "O 41%, Sr 38%"}, {"frequency_cm-1": 115, "symmetry": "Eu", "allowed_in": "infrared", "gruneisen_parameter": 2.0, "slope_cm-1_per_GPa": 3.5, "kinetic_energy_and_motion": "Sr 65%, O 20%"}, {"frequency_cm-1": 129, "symmetry": "Eg", "allowed_in": "Raman", "gruneisen_parameter": 2.1, "slope_cm-1_per_GPa": 4.1, "kinetic_energy_and_motion": "Sr 87%"}, {"frequency_cm-1": 133, "symmetry": "Au", "allowed_in": "infrared", "gruneisen_parameter": 0.5, "slope_cm-1_per_GPa": 0.9, "kinetic_energy_and_motion": "Sr 50%, Hf 35%"}, {"frequency_cm-1": 134, "symmetry": "Eu", "allowed_in": "infrared", "gruneisen_parameter": 2.0, "slope_cm-1_per_GPa": 4.0, "kinetic_energy_and_motion": "O 33%, Hf 30%, Sr 28%"}, {"frequency_cm-1": 137, "symmetry": "Ag", "allowed_in": "Raman", "gruneisen_parameter": 1.5, "slope_cm-1_per_GPa": 3.1, "kinetic_energy_and_motion": "O 65%, Sr 27%; shifts BO₃ groups"}, {"frequency_cm-1": 147, "symmetry": "Ag", "allowed_in": "Raman", "gruneisen_parameter": 1.4, "slope_cm-1_per_GPa": 3.1, "kinetic_energy_and_motion": "Sr 88%"}, {"frequency_cm-1": 158, "symmetry": "Eg", "allowed_in": "Raman", "gruneisen_parameter": 1.3, "slope_cm-1_per_GPa": 3.1, "kinetic_energy_and_motion": "Sr 64%, O 32%"}, {"frequency_cm-1": 170, "symmetry": "Eu", "allowed_in": "infrared", "gruneisen_parameter": 0.77, "slope_cm-1_per_GPa": 1.9, "kinetic_energy_and_motion": "O 59%, Sr 25%"}, {"frequency_cm-1": 174, "symmetry": "Au", "allowed_in": "infrared", "gruneisen_parameter": 1.77, "slope_cm-1_per_GPa": 4.5, "kinetic_energy_and_motion": "O 47%, Ca 27%, Sr 16%"}, {"frequency_cm-1": 176, "symmetry": "Eg", "allowed_in": "Raman", "gruneisen_parameter": 1.64, "slope_cm-1_per_GPa": 4.2, "kinetic_energy_and_motion": "O 62%, Sr 27%; shifts BO₃ groups"}, {"frequency_cm-1": 178, "symmetry": "Ag", "allowed_in": "Raman", "gruneisen_parameter": 2.71, "slope_cm-1_per_GPa": 7.1, "kinetic_energy_and_motion": "O 79%, Sr 17%"}, {"frequency_cm-1": 184, "symmetry": "Eu", "allowed_in": "infrared", "gruneisen_parameter": 1.72, "slope_cm-1_per_GPa": 4.7, "kinetic_energy_and_motion": "O 58%, Ca 21%"}, {"frequency_cm-1": 196, "symmetry": "Au", "allowed_in": "infrared", "gruneisen_parameter": 0.37, "slope_cm-1_per_GPa": 1.1, "kinetic_energy_and_motion": "Sr 48%, O 30%, Hf 19%"}, {"frequency_cm-1": 197, "symmetry": "Eg", "allowed_in": "Raman", "gruneisen_parameter": 1.21, "slope_cm-1_per_GPa": 3.5, "kinetic_energy_and_motion": "O 83%; turns BO₃ groups"}, {"frequency_cm-1": 203, "symmetry": "Au", "allowed_in": "infrared", "gruneisen_parameter": 1.58, "slope_cm-1_per_GPa": 4.7, "kinetic_energy_and_motion": "O 84%"}, {"frequency_cm-1": 213, "symmetry": "Eu", "allowed_in": "infrared", "gruneisen_parameter": 1.43, "slope_cm-1_per_GPa": 4.5, "kinetic_energy_and_motion": "O 65%, Ca 16%"}, {"frequency_cm-1": 233, "symmetry": "Eu", "allowed_in": "infrared", "gruneisen_parameter": 1.12, "slope_cm-1_per_GPa": 3.8, "kinetic_energy_and_motion": "O 68%, Sr 21%; turns BO₃ groups"}, {"frequency_cm-1": 233, "symmetry": "Ag", "allowed_in": "Raman", "gruneisen_parameter": 1.26, "slope_cm-1_per_GPa": 4.3, "kinetic_energy_and_motion": "O 85%"}, {"frequency_cm-1": 235, "symmetry": "Eg", "allowed_in": "Raman", "gruneisen_parameter": 1.28, "slope_cm-1_per_GPa": 4.4, "kinetic_energy_and_motion": "O 86%; turns BO₃ groups"}, {"frequency_cm-1": 247, "symmetry": "Au", "allowed_in": "infrared", "gruneisen_parameter": 1.4, "slope_cm-1_per_GPa": 5.1, "kinetic_energy_and_motion": "O 86%; turns BO₃ groups"}, {"frequency_cm-1": 261, "symmetry": "Ag", "allowed_in": "Raman", "gruneisen_parameter": 1.52, "slope_cm-1_per_GPa": 5.8, "kinetic_energy_and_motion": "O 80%; shifts BO₃ groups"}, {"frequency_cm-1": 265, "symmetry": "Au", "allowed_in": "infrared", "gruneisen_parameter": 1.5, "slope_cm-1_per_GPa": 5.8, "kinetic_energy_and_motion": "O 47%, Ca 44%"}, {"frequency_cm-1": 268, "symmetry": "Eu", "allowed_in": "infrared", "gruneisen_parameter": 1.55, "slope_cm-1_per_GPa": 6.1, "kinetic_energy_and_motion": "O 55%, Ca 22%"}, {"frequency_cm-1": 269, "symmetry": "Eg", "allowed_in": "Raman", "gruneisen_parameter": 1.46, "slope_cm-1_per_GPa": 5.8, "kinetic_energy_and_motion": "O 87%; shifts BO₃ groups"}, {"frequency_cm-1": 294, "symmetry": "Eg", "allowed_in": "Raman", "gruneisen_parameter": 1.8, "slope_cm-1_per_GPa": 7.8, "kinetic_energy_and_motion": "O 88%; turns BO₃ groups"}, {"frequency_cm-1": 305, "symmetry": "Eu", "allowed_in": "infrared", "gruneisen_parameter": 2.2, "slope_cm-1_per_GPa": 9.9, "kinetic_energy_and_motion": "O 77%; turns BO₃ groups"}, {"frequency_cm-1": 324, "symmetry": "Au", "allowed_in": "infrared", "gruneisen_parameter": 1.95, "slope_cm-1_per_GPa": 9.3, "kinetic_energy_and_motion": "O 73%"}, {"frequency_cm-1": 337, "symmetry": "Eg", "allowed_in": "Raman", "gruneisen_parameter": 0.89, "slope_cm-1_per_GPa": 4.4, "kinetic_energy_and_motion": "O 90%; shifts BO₃ groups"}, {"frequency_cm-1": 340, "symmetry": "Au", "allowed_in": "infrared", "gruneisen_parameter": 1.24, "slope_cm-1_per_GPa": 6.2, "kinetic_energy_and_motion": "O 88%; turns BO₃ groups"}, {"frequency_cm-1": 342, "symmetry": "Eu", "allowed_in": "infrared", "gruneisen_parameter": 1.0, "slope_cm-1_per_GPa": 5.0, "kinetic_energy_and_motion": "O 80%"}, {"frequency_cm-1": 356, "symmetry": "Ag", "allowed_in": "Raman", "gruneisen_parameter": 1.55, "slope_cm-1_per_GPa": 8.1, "kinetic_energy_and_motion": "O 91%; turns BO₃ groups"}, {"frequency_cm-1": 375, "symmetry": "Ag", "allowed_in": "Raman", "gruneisen_parameter": 0.57, "slope_cm-1_per_GPa": 3.2, "kinetic_energy_and_motion": "O 89%"}, {"frequency_cm-1": 575, "symmetry": "Au", "allowed_in": "infrared", "gruneisen_parameter": 0.14, "slope_cm-1_per_GPa": 1.2, "kinetic_energy_and_motion": "O 91%; bends BO₃ groups"}, {"frequency_cm-1": 576, "symmetry": "Eg", "allowed_in": "Raman", "gruneisen_parameter": 0.19, "slope_cm-1_per_GPa": 1.6, "kinetic_energy_and_motion": "O 91%; bends BO₃ groups"}, {"frequency_cm-1": 576, "symmetry": "Eu", "allowed_in": "infrared", "gruneisen_parameter": 0.18, "slope_cm-1_per_GPa": 1.5, "kinetic_energy_and_motion": "O 91%; bends BO₃ groups"}, {"frequency_cm-1": 580, "symmetry": "Ag", "allowed_in": "Raman", "gruneisen_parameter": 0.27, "slope_cm-1_per_GPa": 2.3, "kinetic_energy_and_motion": "O 93%; bends BO₃ groups"}, {"frequency_cm-1": 615, "symmetry": "Au", "allowed_in": "infrared", "gruneisen_parameter": 0.32, "slope_cm-1_per_GPa": 2.9, "kinetic_energy_and_motion": "O 89%; bends BO₃ groups"}, {"frequency_cm-1": 628, "symmetry": "Eg", "allowed_in": "Raman", "gruneisen_parameter": 0.34, "slope_cm-1_per_GPa": 3.1, "kinetic_energy_and_motion": "O 88%; bends BO₃ groups"}, {"frequency_cm-1": 631, "symmetry": "Eu", "allowed_in": "infrared", "gruneisen_parameter": 0.31, "slope_cm-1_per_GPa": 2.9, "kinetic_energy_and_motion": "O 89%; bends BO₃ groups"}, {"frequency_cm-1": 639, "symmetry": "Ag", "allowed_in": "Raman", "gruneisen_parameter": 0.36, "slope_cm-1_per_GPa": 3.4, "kinetic_energy_and_motion": "O 83%, B 17%; bends BO₃ groups"}, {"frequency_cm-1": 737, "symmetry": "Eu", "allowed_in": "infrared", "gruneisen_parameter": -0.13, "slope_cm-1_per_GPa": -1.4, "kinetic_energy_and_motion": "B 80%, O 20%; bends BO₃ groups"}, {"frequency_cm-1": 744, "symmetry": "Au", "allowed_in": "infrared", "gruneisen_parameter": -0.09, "slope_cm-1_per_GPa": -1.0, "kinetic_energy_and_motion": "B 78%, O 22%; bends BO₃ groups"}, {"frequency_cm-1": 755, "symmetry": "Eg", "allowed_in": "Raman", "gruneisen_parameter": -0.06, "slope_cm-1_per_GPa": -0.7, "kinetic_energy_and_motion": "B 77%, O 22%; bends BO₃ groups"}, {"frequency_cm-1": 760, "symmetry": "Ag", "allowed_in": "Raman", "gruneisen_parameter": -0.04, "slope_cm-1_per_GPa": -0.5, "kinetic_energy_and_motion": "B 75%, O 25%; bends BO₃ groups"}, {"frequency_cm-1": 928, "symmetry": "Au", "allowed_in": "infrared", "gruneisen_parameter": 0.24, "slope_cm-1_per_GPa": 3.2, "kinetic_energy_and_motion": "O 97%; stretches B–O symmetrically"}, {"frequency_cm-1": 937, "symmetry": "Eu", "allowed_in": "infrared", "gruneisen_parameter": 0.24, "slope_cm-1_per_GPa": 3.3, "kinetic_energy_and_motion": "O 98%; stretches B–O symmetrically"}, {"frequency_cm-1": 942, "symmetry": "Eg", "allowed_in": "Raman", "gruneisen_parameter": 0.24, "slope_cm-1_per_GPa": 3.3, "kinetic_energy_and_motion": "O 98%; stretches B–O symmetrically"}, {"frequency_cm-1": 965, "symmetry": "Ag", "allowed_in": "Raman", "gruneisen_parameter": 0.17, "slope_cm-1_per_GPa": 2.5, "kinetic_energy_and_motion": "O 100%; stretches B–O symmetrically"}, {"frequency_cm-1": 1162, "symmetry": "Au", "allowed_in": "infrared", "gruneisen_parameter": 0.4, "slope_cm-1_per_GPa": 6.8, "kinetic_energy_and_motion": "B 75%, O 25%; stretches B–O antisymmetrically"}, {"frequency_cm-1": 1169, "symmetry": "Eg", "allowed_in": "Raman", "gruneisen_parameter": 0.43, "slope_cm-1_per_GPa": 7.5, "kinetic_energy_and_motion": "B 72%, O 28%; stretches B–O antisymmetrically"}, {"frequency_cm-1": 1202, "symmetry": "Eu", "allowed_in": "infrared", "gruneisen_parameter": 0.43, "slope_cm-1_per_GPa": 7.6, "kinetic_energy_and_motion": "B 72%, O 28%; stretches B–O antisymmetrically"}, {"frequency_cm-1": 1278, "symmetry": "Ag", "allowed_in": "Raman", "gruneisen_parameter": 0.37, "slope_cm-1_per_GPa": 6.9, "kinetic_energy_and_motion": "B 67%, O 32%; stretches B–O antisymmetrically"}, {"frequency_cm-1": 1320, "symmetry": "Eu", "allowed_in": "infrared", "gruneisen_parameter": 0.12, "slope_cm-1_per_GPa": 2.4, "kinetic_energy_and_motion": "B 74%, O 26%; stretches B–O antisymmetrically"}, {"frequency_cm-1": 1333, "symmetry": "Ag", "allowed_in": "Raman", "gruneisen_parameter": 0.07, "slope_cm-1_per_GPa": 1.3, "kinetic_energy_and_motion": "B 74%, O 26%; stretches B–O antisymmetrically"}, {"frequency_cm-1": 1336, "symmetry": "Eg", "allowed_in": "Raman", "gruneisen_parameter": 0.11, "slope_cm-1_per_GPa": 2.1, "kinetic_energy_and_motion": "B 73%, O 27%; stretches B–O antisymmetrically"}, {"frequency_cm-1": 1350, "symmetry": "Au", "allowed_in": "infrared", "gruneisen_parameter": 0.11, "slope_cm-1_per_GPa": 2.3, "kinetic_energy_and_motion": "B 73%, O 27%; stretches B–O antisymmetrically"}], "bulk_modulus_GPa": 68, "percent_change_of_axes_for_1_percent_of_volume": {"a": 0.39, "c": 0.21}}, "structure": {"cell": {"a": 12.291, "c": 9.325}, "sites": [["Sr", "18f", 0.0362, 0.4666, 0.3128], ["Ca", "3a", 0, 0, 0], ["Hf", "3b", 0, 0, 0.5], ["B", "18f", 0.0597, 0.1961, 0.2376], ["O", "18f", 0.0068, 0.2641, 0.1906], ["O", "18f", 0.0345, 0.8669, 0.1538], ["O", "18f", 0.0437, 0.1587, 0.3825]], "relaxed_in": "r²SCAN", "starting_structure": "a calculated one from the Materials Cloud three-dimensional crystals database, as copied in the data set Massive Atomic Diversity"}, "ground_state": {"method": "r²SCAN", "program": "dft", "energy_above_hull_meV_per_atom": 0, "magnetic_order": "none"}, "notes_on_the_results": {"notes": ["The line at 108 cm⁻¹ moves too unevenly on the two sides to have a single slope. Squeezing and stretching give Grüneisen parameters of 3.98 and 1.76. Any other figure for such a line is the mean of the two sides', and counts as no value.", "A separate calculation of its harmonic spectrum, by frozen waves, found no imaginary mode at its own wavevectors."]}, "run_times": {"this_property": ["r²SCAN relaxation in a fixed cell, 5 runs (32 atoms, 100 k-points): from 16 s (4 steps) to 28 s (6 steps) on 16 vCPUs (AMD EPYC), summing to 1.8 min.", "r²SCAN DFPT Γ-point phonons with their ground state, 3 runs (32 atoms, 3×3×3 k-mesh): 47 to 54 s each on 16 vCPUs (AMD EPYC), summing to 2.5 min.", "Together these used 69 vCPU-minutes."]}}